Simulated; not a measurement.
{"formula": "CuCoP2O7", "space_group": "P1", "property": "lattice thermal conductivity", "of": {"temperature_K": 300}, "method": {"name": "harmonic phonons by finite displacements in r²SCAN+U", "program": "Our DFT code for the forces and phonopy 4.13 for the interpolation, with our own scripts for the force constants and sums", "known_error": "In our tests of r²SCAN, 11 of 136 crystals with a measured structure had an imaginary mode, and in 7 crystals whose lowest mode was at 20i to 73i cm⁻¹, VASP's lay within 9 cm⁻¹ of it."}, "notes": ["Wavevectors q are in the reciprocal axes of the conventional cell.", "The remaining notes are on the crystal's structure and ground state.", "r²SCAN binds monovalent Cu in oxides too weakly against divalent Cu and the metal, by about 0.1 eV for each Cu atom in our test against measurement. So it makes Cu₂O unstable against CuO and Cu, though the real one is stable.", "r²SCAN+U can choose the wrong magnetic order, or give one to a crystal that really has none.", "With a U, an order of the d orbitals can distort a crystal far more than it really does."], "caution": "Some of these results are doubtful; see the notes after them.", "structure": {"cell": {"a": 4.555, "b": 5.231, "c": 5.411, "alpha": 101.29, "beta": 100.87, "gamma": 101.12}, "sites": [["Cu", "1a", 0, 0, 0], ["Co", "1a", 0.9897, 0.6456, 0.4066], ["P", "1a", 0.4231, 0.5123, 0.895], ["P", "1a", 0.6038, 0.1, 0.4763], ["O", "1a", 0.2399, 0.6717, 0.7521], ["O", "1a", 0.243, 0.3541, 0.0467], ["O", "1a", 0.2905, 0.9322, 0.3093], ["O", "1a", 0.5323, 0.3089, 0.6952], ["O", "1a", 0.7277, 0.6955, 0.0681], ["O", "1a", 0.7874, 0.932, 0.6183], ["O", "1a", 0.7883, 0.2535, 0.3249]], "relaxed_in": "r²SCAN+U (U = 2.3 eV on Co)", "starting_structure": "a calculated one from the Materials Project"}, "values": {"conductivity_W_per_m_K": null}, "ground_state": {"method": "r²SCAN+U", "program": "our DFT code", "energy_above_hull_meV_per_atom": 25, "magnetic_order": "antiferromagnetic"}, "notes_on_the_results": {"notes": ["No conductivity was calculated, since the Boltzmann equation needs every phonon to be real.", "There are imaginary modes at 4 of the 8 wavevectors that were calculated. The lowest calculated mode is 51i cm⁻¹ at q = (1/2, 1/2, 0). It has 62% of its kinetic energy on O, 16% on Co and 15% on Cu. O moves furthest. So the crystal would distort at 0 K, unless zero-point motion prevents it. Heat can make such a structure stable, which harmonic phonons can't show.", "Its d or f orbitals are ordered, and how its modes split depends on which of their states the search found.", "The remaining notes are on the crystal's structure and ground state.", "The crystal's relaxation began in space group C2 with 11 atoms in the primitive cell, and didn't keep that symmetry.", "The crystal lies 25 meV per atom above another structure of this formula, one built by analogy with a form of ZnCoP₂O₇, in space group P2_1/c.", "The crystal has moments on Cu, which has no U, and in our tests on such compounds the gap in r²SCAN+U was typically a third of HSE06's."]}, "run_times": {"this_property": ["Our DFT code, r²SCAN+U single point, 298 runs (spin-polarised): from 29 s (22 atoms, 144 k-points) to 3.8 min (44 atoms, 72 k-points) on 16 vCPUs, summing to 6.9 h.", "Our DFT code, PBEsol+U single point, 4 runs (22 atoms, spin-polarised): from 16 s (24 k-points, light settings) to 38 s (48 k-points) on 4 vCPUs (AMD EPYC), summing to 1.9 min.", "Our DFT code, PBEsol+U single point (22 atoms, 168 k-points, spin-polarised): 26 s on 16 vCPUs (AMD EPYC).", "Our DFT code, PBEsol+U search for the lowest filling of the orbitals, 2 runs (22 atoms, 18 k-points, spin-polarised, light settings): 23 to 62 s each on 4 vCPUs (AMD EPYC).", "Our DFT code, PBEsol+U relaxation (22 atoms, 48 k-points, spin-polarised, 8 steps): 27 s on 16 vCPUs (AMD EPYC).", "Our DFT code, PBEsol+U single point with band energies, 3 runs (22 atoms, 168 k-points, spin-polarised): from 26 s (bands at 30 k-points) to 46 s (bands at 153 k-points) on 16 vCPUs (AMD EPYC), summing to 1.8 min.", "Our DFT code, PBEsol+U DFPT permittivity and Born charges with their ground state (22 atoms, 112 k-points, 128-point k-mesh for the field's response in a reduced basis, spin-polarised): 7.4 min on 16 vCPUs (AMD EPYC).", "phonopy, phonon spectrum and thermal properties from given force constants (11 atoms): 9 s on 4 vCPUs (Intel Xeon).", "phonopy, phonon density of states from given force constants (11 atoms): 4 s on 4 vCPUs (Intel Xeon).", "Together these used 113 vCPU-hours."]}}